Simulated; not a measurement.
{"material": "amorphous SiO₂/largely crystalline HfO₂ with an oxide layer of 75% Sc and 25% Zr", "family": "dipole layers between amorphous silica and largely crystalline hafnia", "design": {"dopant": "Sc", "codopant": "Zr", "share": 25}, "added_cations_1e14_per_cm2": {"Sc": 5.44, "Zr": 1.81}, "method": "Learned potentials made this structure. NEP89 quenched the two films, and PET-MAD relaxed them, and then, with every mass set to 25 u, melted the middle of the stack at 5000 K, held it at 3200 K for 4.5 ps, cooled it to 1400 K in 9 ps and then to 100 K, and relaxed it. r²SCAN at 500 eV (PAW, Γ point, dipole correction) then relaxed it for up to 12 steps, towards 0.12 eV/Å. Atoms tagged 0 stayed where the potentials put them, and those tagged 2 moved as one body. The undoped stacks' and crystalline oxides' values were calculated beforehand in the DFT code, with the same PAW files. A threshold shift is the vacuum step of a blank, which is the same stack with a layer of HfO₂, less this stack's.", "check_against_measurements": "This method missed its check: for six elements, differences between mean shifts were 0.32 V off, where 0.25 was allowed and predicting no change gives 0.44. That supports a large change's direction, and not its size. The other quantities are unchecked. Measured with Sc alone, in other stacks: −0.05 V for a whole film of its oxide, with fixed charge taken out (Adachi et al., ECS Transactions 11(4), 157, 2007). No measured shift was compared for Zr.", "limits": "There is no silicon channel, gate metal or fixed charge, and the layer was put at the interface by hand. The potentials have no explicit long-range electrostatics. PET-MAD's energies favour large dipoles more than r²SCAN's do, so it probably exaggerates differences between layers. The slab's free faces can set its gap. The melt's height is fixed by an assumed volume for each oxide, which the added thickness mostly repeats.", "note": "This is one small glass. Its step scatters from glass to glass by 0.6 to 1.2 V, depending on the layer, so only the mean of many is a prediction. A state's shares are as the DFT code divides it among the atoms, and another division would give other shares.", "zero_of_the_shifts": "The blank only adds HfO₂ to HfO₂, which should shift nothing, yet its vacuum step lies 0.26 ± 0.05 V from that of the stack with no layer, for an unknown cause. So the zero of these shifts is unsure by about that much, and those from the blank were mostly more negative than the measured ones. This layer's mean shift is negative from the blank and positive from the stack with no layer, so the calculation doesn't show which way it moves a threshold.", "threshold_shift_of_all_cells_V": {"mean": -0.124, "standard_error": 0.065, "cells": 127, "mean_from_the_stack_with_no_layer": 0.14}, "r2SCAN": {"vacuum_step_hafnia_less_silica_eV": -1.667, "slab_gap_eV": 4.295, "highest_filled_state_shares": {"O": 0.95, "Si": 0.0, "Hf": 0.04, "Sc": 0.01, "Zr": 0.0}, "lowest_empty_state_shares": {"O": 0.42, "Si": 0.0, "Hf": 0.45, "Sc": 0.13, "Zr": 0.01}, "threshold_shift_V": 0.329, "largest_force_left_eV_per_angstrom": 0.087, "dopants": {"Sc": {"effective_coordination_number": 4.82, "oxygen_bond_angstrom": 2.08, "share_of_its_oxygens_on_Si": 0.29, "share_of_its_oxygens_on_Hf": 0.79}, "Zr": {"effective_coordination_number": 5.79, "oxygen_bond_angstrom": 2.12, "share_of_its_oxygens_on_Si": 0.31, "share_of_its_oxygens_on_Hf": 0.85}}, "Si_O_Si_bridges": 40, "oxygens_on_one_Si": 16, "O_O_bonds": 0}, "structure_from_the_learned_potentials": {"cell_angstrom": [10.5, 10.5, 29.0], "elements": "O Si O O O O Si O O O Si O O O Si O O Si O Si O Si O O O Si O Si Si O Si Si O O O O Si O O O O O Si O O O O O Si Si Si Si O O O O O O O O Si O O Si Si Si O O Si O Si O Hf O O O Hf Hf Hf O O O Hf Hf O O O Hf Hf O O Hf O O O O Hf O O Hf Hf Hf O O O O O O Hf O Hf O O O O O Hf O Hf Hf O Hf O Hf O O O O O O Hf O Hf O O O O O Hf Hf O O O O O O Sc Zr Sc Sc Sc O O O O O O O O O O O Sc Zr Sc", "tags": "101011110110010110111010100010111101110000100001001010100100000101101100222222211122122112121111122112221122211121212121212121212211221212111211111111111111111111111", "positions_angstrom": [[3.662, 1.224, 15.274], [9.276, 6.598, 8.802], [2.665, 0.045, 11.177], [2.996, 5.014, 5.085], [6.795, 2.224, 10.99], [0.27, 9.74, 11.36], [9.816, 3.474, 14.768], [9.22, 8.98, 14.762], [1.563, 6.036, 6.816], [8.347, 6.421, 10.138], [1.712, 9.55, 12.05], [9.256, 2.443, 7.37], [2.486, 1.594, 8.81], [2.815, 2.058, 13.004], [8.118, 1.306, 7.259], [8.476, 0.175, 10.77], [2.02, 3.399, 10.827], [5.619, 5.34, 8.356], [4.418, 1.635, 10.417], [3.304, 0.638, 9.826], [9.567, 3.65, 13.179], [3.418, 9.474, 7.34], [4.455, 3.752, 11.832], [8.483, 7.932, 8.284], [5.336, 1.656, 13.037], [4.455, 5.193, 5.788], [5.246, 6.572, 5.426], [1.819, 4.564, 6.153], [3.962, 1.069, 13.677], [4.248, 5.209, 7.446], [5.304, 2.381, 11.57], [0.51, 3.32, 10.274], [0.362, 2.263, 15.164], [6.616, 0.044, 15.375], [0.328, 7.123, 8.749], [6.138, 7.345, 11.621], [9.822, 0.583, 11.519], [10.053, 4.51, 10.866], [0.644, 3.569, 8.657], [4.739, 2.2, 7.502], [10.146, 8.079, 6.375], [4.772, 8.794, 6.764], [9.153, 4.873, 12.193], [6.522, 4.073, 7.837], [7.016, 1.912, 6.225], [3.622, 9.763, 8.942], [6.17, 6.789, 7.884], [6.004, 10.136, 10.616], [5.922, 2.996, 6.746], [5.887, 7.631, 6.511], [7.099, 0.788, 10.216], [8.675, 8.676, 6.858], [2.641, 8.238, 12.22], [8.685, 10.321, 6.907], [10.435, 1.866, 10.718], [0.257, 4.085, 6.05], [2.465, 3.141, 6.674], [7.53, 4.962, 11.94], [2.119, 8.528, 7.193], [7.323, 1.287, 8.674], [10.026, 3.853, 7.503], [3.101, 0.407, 6.606], [5.366, 3.873, 5.486], [6.923, 6.106, 10.922], [0.922, 7.451, 7.255], [5.228, 3.626, 17.246], [5.654, 2.116, 16.811], [9.201, 5.213, 7.904], [2.872, 3.49, 12.183], [5.782, 5.396, 9.952], [3.167, 1.871, 7.354], [7.318, 8.254, 6.021], [9.759, 2.405, 22.385], [8.404, 9.409, 23.846], [3.153, 5.905, 23.855], [8.403, 5.904, 23.847], [9.772, 5.904, 22.378], [7.102, 4.152, 23.484], [9.771, 9.406, 22.376], [8.442, 2.292, 18.095], [9.03, 0.224, 16.595], [0.484, 8.011, 18.792], [1.857, 7.654, 23.485], [7.108, 7.655, 23.476], [3.687, 3.449, 17.751], [8.345, 0.669, 21.895], [5.954, 2.407, 23.913], [7.537, 1.636, 16.395], [5.101, 7.59, 19.143], [3.095, 4.147, 21.904], [6.018, 4.063, 18.638], [1.849, 0.657, 23.492], [9.626, 0.831, 13.106], [9.016, 10.123, 19.482], [4.582, 6.043, 20.313], [7.186, 7.825, 19.239], [7.639, 8.988, 16.312], [0.701, 2.405, 23.915], [5.624, 4.152, 22.1], [2.231, 2.214, 16.648], [0.231, 4.227, 19.429], [4.519, 5.905, 22.383], [0.376, 4.152, 22.102], [5.964, 5.91, 23.905], [8.383, 3.056, 15.373], [4.05, 2.381, 20.3], [3.108, 7.657, 21.901], [5.623, 0.659, 22.1], [4.507, 2.406, 22.392], [9.768, 2.607, 20.211], [10.154, 0.955, 18.456], [10.28, 6.082, 20.356], [5.965, 9.404, 23.906], [8.962, 4.997, 18.693], [5.634, 7.657, 22.089], [1.35, 0.218, 19.329], [7.102, 0.658, 23.484], [6.77, 1.839, 20.132], [4.519, 9.407, 22.384], [1.966, 5.452, 14.723], [3.145, 2.408, 23.873], [9.068, 7.139, 18.929], [8.346, 4.146, 21.896], [7.694, 3.42, 19.576], [0.712, 5.908, 23.909], [5.676, 8.464, 16.856], [3.153, 9.408, 23.857], [0.849, 2.802, 18.064], [0.375, 0.659, 22.101], [3.094, 0.669, 21.906], [10.379, 0.197, 14.818], [9.017, 7.52, 17.005], [1.85, 4.152, 23.491], [8.396, 2.407, 23.864], [3.708, 6.646, 14.769], [0.386, 7.656, 22.092], [2.008, 5.173, 19.448], [8.359, 7.657, 21.891], [7.041, 10.441, 19.874], [5.378, 6.549, 15.895], [5.064, 9.609, 20.164], [0.711, 9.402, 23.908], [2.448, 3.887, 15.675], [10.384, 4.951, 15.274], [1.44, 9.969, 13.672], [1.042, 7.322, 14.92], [3.328, 0.619, 19.845], [4.82, 10.407, 16.557], [1.903, 9.311, 17.837], [1.739, 7.128, 20.087], [2.758, 8.474, 14.393], [4.658, 6.322, 17.711], [2.224, 4.733, 12.968], [3.116, 8.282, 19.092], [9.5, 6.262, 12.988], [3.457, 0.694, 17.838], [6.693, 10.469, 17.919], [5.635, 4.582, 16.018], [3.201, 9.128, 16.212], [4.19, 9.932, 13.476], [7.233, 7.213, 15.196], [0.983, 0.362, 16.721], [4.954, 8.902, 11.681], [9.472, 6.963, 14.835], [3.836, 4.259, 19.643]]}, "structure_after_r2SCAN": {"cell_angstrom": [10.5, 10.5, 29.0], "elements": "O Si O O O O Si O O O Si O O O Si O O Si O Si O Si O O O Si O Si Si O Si Si O O O O Si O O O O O Si O O O O O Si Si Si Si O O O O O O O O Si O O Si Si Si O O Si O Si O Hf O O O Hf Hf Hf O O O Hf Hf O O O Hf Hf O O Hf O O O O Hf O O Hf Hf Hf O O O O O O Hf O Hf O O O O O Hf O Hf Hf O Hf O Hf O O O O O O Hf O Hf O O O O O Hf Hf O O O O O O Sc Zr Sc Sc Sc O O O O O O O O O O O Sc Zr Sc", "tags": "101011110110010110111010100010111101110000100001001010100100000101101100222222211122122112121111122112221122211121212121212121212211221212111211111111111111111111111", "positions_angstrom": [[4.0, 1.184, 15.199], [9.276, 6.598, 8.802], [2.804, 0.108, 11.187], [2.996, 5.014, 5.085], [6.959, 2.207, 10.953], [0.454, 9.677, 11.311], [10.106, 3.428, 14.725], [9.567, 8.914, 14.766], [1.563, 6.036, 6.816], [8.394, 6.408, 10.15], [1.91, 9.511, 11.983], [9.256, 2.443, 7.37], [2.486, 1.594, 8.81], [2.998, 2.034, 12.978], [8.118, 1.306, 7.259], [8.631, 0.141, 10.731], [2.112, 3.387, 10.81], [5.619, 5.34, 8.356], [4.555, 1.632, 10.316], [3.38, 0.665, 9.799], [9.717, 3.599, 13.162], [3.418, 9.474, 7.34], [4.596, 3.723, 11.75], [8.483, 7.932, 8.284], [5.522, 1.638, 12.937], [4.455, 5.193, 5.788], [5.246, 6.572, 5.426], [1.819, 4.564, 6.153], [4.176, 1.04, 13.59], [4.248, 5.209, 7.446], [5.454, 2.366, 11.477], [0.594, 3.288, 10.265], [0.642, 2.205, 15.074], [7.083, -0.082, 15.345], [0.328, 7.123, 8.749], [6.226, 7.293, 11.649], [9.99, 0.515, 11.487], [10.119, 4.46, 10.848], [0.644, 3.569, 8.657], [4.739, 2.2, 7.502], [10.146, 8.079, 6.375], [4.772, 8.794, 6.764], [9.261, 4.82, 12.193], [6.522, 4.073, 7.837], [7.016, 1.912, 6.225], [3.622, 9.763, 8.942], [6.17, 6.789, 7.884], [6.139, 10.113, 10.584], [5.922, 2.996, 6.746], [5.887, 7.631, 6.511], [7.238, 0.754, 10.208], [8.675, 8.676, 6.858], [2.897, 8.228, 12.075], [8.685, 10.321, 6.907], [10.579, 1.812, 10.7], [0.257, 4.085, 6.05], [2.465, 3.141, 6.674], [7.63, 4.925, 11.96], [2.119, 8.528, 7.193], [7.323, 1.287, 8.674], [10.026, 3.853, 7.503], [3.101, 0.407, 6.606], [5.366, 3.873, 5.486], [6.994, 6.052, 10.938], [0.922, 7.451, 7.255], [5.682, 3.528, 17.117], [6.081, 2.013, 16.674], [9.201, 5.213, 7.904], [3.025, 3.456, 12.128], [5.841, 5.383, 9.952], [3.167, 1.871, 7.354], [7.318, 8.254, 6.021], [10.366, 2.338, 22.3], [9.012, 9.342, 23.761], [3.761, 5.838, 23.77], [9.011, 5.837, 23.762], [10.379, 5.837, 22.293], [7.71, 4.085, 23.399], [10.379, 9.339, 22.292], [8.953, 2.222, 18.046], [9.476, 0.129, 16.59], [1.022, 7.942, 18.697], [2.464, 7.587, 23.4], [7.716, 7.588, 23.392], [4.158, 3.348, 17.673], [8.953, 0.602, 21.81], [6.562, 2.34, 23.828], [7.989, 1.53, 16.395], [5.605, 7.548, 19.021], [3.703, 4.08, 21.819], [6.527, 3.937, 18.488], [2.457, 0.59, 23.407], [9.852, 0.732, 13.087], [9.548, 9.997, 19.426], [5.185, 5.976, 20.221], [7.704, 7.847, 19.078], [8.062, 8.891, 16.37], [1.309, 2.338, 23.83], [6.232, 4.085, 22.015], [2.687, 2.155, 16.612], [0.754, 4.165, 19.376], [5.127, 5.838, 22.298], [0.983, 4.085, 22.017], [6.571, 5.843, 23.82], [8.702, 3.052, 15.423], [4.629, 2.316, 20.206], [3.715, 7.59, 21.816], [6.231, 0.592, 22.016], [5.115, 2.339, 22.307], [10.326, 2.524, 20.141], [10.663, 0.901, 18.415], [10.839, 6.038, 20.277], [6.572, 9.336, 23.822], [9.473, 4.943, 18.667], [6.242, 7.59, 22.004], [1.876, 0.175, 19.269], [7.71, 0.591, 23.399], [7.35, 1.771, 20.085], [5.126, 9.34, 22.3], [2.317, 5.395, 14.708], [3.753, 2.341, 23.788], [9.611, 7.114, 18.881], [8.954, 4.079, 21.811], [8.204, 3.368, 19.488], [1.32, 5.842, 23.824], [6.046, 8.41, 16.834], [3.76, 9.341, 23.772], [1.324, 2.75, 18.012], [0.983, 0.592, 22.016], [3.702, 0.602, 21.821], [10.707, 0.148, 14.768], [9.508, 7.422, 16.964], [2.458, 4.085, 23.406], [9.003, 2.34, 23.779], [4.06, 6.59, 14.708], [0.994, 7.589, 22.007], [2.546, 5.098, 19.39], [8.966, 7.59, 21.806], [7.569, 10.359, 19.81], [5.755, 6.463, 15.813], [5.588, 9.544, 20.109], [1.319, 9.335, 23.823], [2.807, 3.828, 15.642], [10.733, 4.893, 15.198], [1.714, 9.884, 13.61], [1.394, 7.266, 14.846], [3.881, 0.552, 19.764], [5.246, 10.34, 16.399], [2.404, 9.28, 17.747], [2.287, 7.058, 19.994], [3.073, 8.39, 14.3], [5.142, 6.207, 17.653], [2.434, 4.708, 12.939], [3.637, 8.225, 18.99], [9.668, 6.205, 12.953], [3.952, 0.579, 17.757], [7.173, 10.422, 17.877], [5.99, 4.501, 15.876], [3.603, 9.076, 16.07], [4.432, 9.906, 13.398], [7.633, 7.115, 15.242], [1.43, 0.331, 16.672], [5.072, 8.863, 11.602], [9.818, 6.906, 14.791], [4.389, 4.202, 19.555]]}, "run_times": ["melt and quench of 2 cells with the learned potential PET-MAD, 64 runs (165 atoms): 1,986 to 4,777 s each on 4 vCPUs (AMD EPYC, Intel Xeon).", "r²SCAN relaxation, 128 runs (165 atoms): 116 to 967 s each on 16 vCPUs (AMD EPYC, Intel Xeon).", "HSE06 single point, 4 runs (165 atoms): 430 to 681 s each on 16 vCPUs (AMD EPYC)."]}